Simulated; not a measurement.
{"formula": "Ta2MoCo", "space_group": "Fm-3m", "property": "relaxed structure and formation energy", "method": {"name": "r²SCAN", "program": "dft", "known_error": "On magnetic metals in our tests, it missed measured formation enthalpies by 0.08 eV per atom and volumes by 2% on average. Its competing phases and elements may have used any of our builds. Put on one zero, their energies agreed within 0.13 meV per atom in nine of ten, but about one magnetic run in fifty ended in another state."}, "notes": ["A learned potential took the relaxation's first steps, and DFT finished it. No distortion of lower symmetry was looked for, except any that an order of spins or orbitals brings, so the crystal may be unstable against one.", "The values with spin–orbit coupling rest on a further run, with no atom moved and the spins started along c. All the others leave it out.", "The hull is built from a list of measured and predicted phases of these elements, in the same method. Most of those were relaxed by a learned potential and then loosely by DFT, which in a few left the potential's cell as it was.", "In our tests the cohesive energies of 22 transition metals missed by 0.4 eV per atom on average, and a compound carries its elements' errors in proportion.", "The states at the Fermi level are averaged over about 0.1 eV.", "The formation energy is relative to bcc Ta, bcc Mo and ferromagnetic fcc Co (lower in r²SCAN than its usual form).", "Our list of phases has no other structure of this formula, so none was compared.", "r²SCAN puts the magnetic metals Cr, Fe and Co too low in energy beside many of their compounds, so one that has been made can seem unstable, most of all where that element is among its competing phases. In our tests, the formation energies of CoSb, Co₂P, Zr₂Co, HfCo₂, FeGe, FeSi and Cr₃Si lay about 0.1 to 0.2 eV per atom above measured ones, but those of Pt's alloys with Cr or Fe (CrPt₃, FePt, FePt₃ and Fe₃Pt) lay about as far below.", "r²SCAN can give a metal moments that are too large, or that the real one lacks, and can choose the wrong order."], "values": {"formation_energy_eV_per_atom": -0.147, "energy_above_hull_meV_per_atom": 56, "cohesive_energy_eV_per_atom": 6.71, "band_gap_eV": 0.0, "states_at_fermi_level_per_eV_per_atom": 0.57, "unenhanced_sommerfeld_coefficient_mJ_per_K2_per_mol_of_atoms": 1.35, "density_g_per_cm3": 13.76, "volume_Å3_per_atom": 15.59, "magnetic_order": "ferromagnetic", "kind_of_order_is_decided_in_this_method": true, "net_moment_μB_per_formula_unit": 1.04, "formation_energy_with_spin_orbit_eV_per_atom": -0.156, "band_gap_with_spin_orbit_eV": 0.0, "states_at_fermi_level_with_spin_orbit_per_eV_per_atom": 0.58, "dimensions_of_bonding": 3, "is_polar": false, "nearest_neighbours_Å": {"Ta–Co": 2.73, "Ta–Mo": 2.73}, "neighbours": {"Ta": "4 Mo at 2.73 Å, 4 Co at 2.73 Å and 6 Ta at 3.15 Å", "Mo": "8 Ta at 2.73 Å and 6 Co at 3.15 Å", "Co": "8 Ta at 2.73 Å and 6 Mo at 3.15 Å"}, "lowest_mixture_of_other_formulas": [{"formula": "TaCo", "space_group": "Pm-3m", "share_of_atoms": 0.5, "formation_energy_eV_per_atom": -0.207, "structure_is_from": "the Materials Project"}, {"formula": "TaMo", "space_group": "Pm-3m", "share_of_atoms": 0.5, "formation_energy_eV_per_atom": -0.199, "structure_is_from": "OQMD"}], "energy_above_that_mixture_meV_per_atom": 56}, "structure": {"cell": {"a": 6.295}, "sites": [["Ta", "8c", 0.25, 0.25, 0.25], ["Mo", "4a", 0, 0, 0], ["Co", "4b", 0.5, 0.5, 0.5]], "relaxed_in": "r²SCAN", "before_relaxation": {"source": "a calculated one from the Alexandria database", "space_group": "Fm-3m", "cell": {"a": 6.316}, "sites": [["Ta", "8c", 0.25, 0.25, 0.25], ["Mo", "4a", 0, 0, 0], ["Co", "4b", 0.5, 0.5, 0.5]]}}, "notes_on_the_results": {"notes": ["The relaxed crystal is itself among the listed phases, one built by analogy with a form of Ta₂MoFe."]}, "run_times": {"relaxation_and_ground_state": ["The learned potential PET-OMat, first guess at the structure, which DFT may not use (4 atoms): 13 s on 4 vCPUs (AMD EPYC).", "r²SCAN single point, 7 runs: from 5 s (4 atoms, 9×9×9 k-mesh, light settings) to 50 s (8 atoms, 512 k-points, spin-polarised, light settings) on 4 vCPUs (Intel Xeon), summing to 2.2 min.", "r²SCAN single point, 4 runs (spin-polarised): from 11 s (8 atoms, 864 k-points) to 27 s (16 atoms, 432 k-points) on 16 vCPUs (Intel Xeon), summing to 73 s.", "r²SCAN relaxation (4 atoms, 9×9×9 k-mesh, spin-polarised, 5 steps): 21 s on 4 vCPUs (Intel Xeon).", "r²SCAN relaxation, 6 runs (spin-polarised): from 8 s (4 atoms, 15×15×15 k-mesh, 5 steps) to 40 s (16 atoms, 169 k-points, 5 steps) on 16 vCPUs, summing to 2.1 min.", "r²SCAN single point with band energies (4 atoms, 15×15×15 k-mesh, bands at 132 k-points, spin-polarised): 22 s on 4 vCPUs (Intel Xeon).", "r²SCAN single point with density of states (4 atoms, 13×13×13 k-mesh, spin-polarised): 21 s on 4 vCPUs (Intel Xeon).", "r²SCAN+SOC single point with density of states (4 atoms, 13×13×13 k-mesh): 21 s on 16 vCPUs (Intel Xeon).", "Together these used 74 vCPU-minutes."]}}